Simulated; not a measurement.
{"formula": "KNpF4", "space_group": "Cmmm", "property": "Mössbauer parameters", "of": {"nucleus": "237Np"}, "method": {"name": "r²SCAN", "program": "dft", "known_error": "In our tests its isomer shifts missed 6 measured ones by 6 mm/s on average, of a range of 92."}, "notes": ["The parameters are for atoms at rest. They are calculated with harder PAW data than usual. Velocities are for the γ ray of 59.54 keV. They are calculated without the U, on the structure and in the magnetic order that r²SCAN+U gave. The coupling is eQVzz, for the ground level's tabulated quadrupole moment Q of +3886 mb (Stone, IAEA, INDC(NDS)-0833, 2021).", "The isomer shift is against NpAl₂, from the density at the nucleus by a straight line that is fitted to the measured shifts of 6 sites. So few sites, of which only one is in a metal, make the known error itself unsure. The one of Np(VI) was missed by 16 mm/s when it was left out of the fit. We haven't compared this nucleus's calculated couplings with measured ones.", "Spin–orbit coupling is left out, which can move the gradients at and beside Np. In our tests it moved some heavy elements' by next to nothing, and Bi's in Bi₂Se₃ by over half.", "The gradients are those of the magnetic state, whose order, uneven filling of the orbitals or slight distortion can give a site a gradient or an asymmetry that the structure's symmetry forbids.", "The line was fitted to shifts from −57 to +35 mm/s, so one outside that range may be further off.", "The remaining notes are on the crystal's structure and ground state.", "The ground state's moments on neptunium are the spins alone, without the orbital moments that spin–orbit coupling brings. The real moments on neptunium, and their order, may be quite different, or they may vanish.", "With spin–orbit coupling a gap in r²SCAN+U is usually too narrow, so it needn't be nearer the real one than the gap without.", "r²SCAN+U can choose the wrong magnetic order, or give one to a crystal that really has none."], "caution": "The crystal's structure or ground state is in some doubt; see the notes after the results.", "values": {"sites": {"Np": {"isomer_shift_mm_per_s": 38, "quadrupole_coupling_mm_per_s": null}}}, "structure": {"cell": {"a": 5.706, "b": 5.754, "c": 6.163}, "sites": [["K", "2a", 0, 0, 0], ["Np", "2c", 0.5, 0, 0.5], ["F", "8m", 0.25, 0.25, 0.2846]], "relaxed_in": "r²SCAN+U (U = 1 eV on Np)", "starting_structure": "a calculated one from the Alexandria database"}, "ground_state": {"method": "r²SCAN+U", "program": "dft", "energy_above_hull_meV_per_atom": 0, "magnetic_order": "antiferromagnetic"}, "notes_on_the_results": {"notes": ["At Np the calculation gives a quadrupole coupling eQVzz of +33.59 mm/s, from Vzz = +17.2 at 50° to its shortest bond (to F) and η = 0.32, with Vzz in 10²¹ V/m².", "No quadrupole coupling is given as a value, since the f shell may be partly filled, and this calculation can't be relied on for which of its orbitals are filled.", "No hyperfine field is given, since at Np it usually comes mostly from the 5f electrons' orbital moment, which needs spin–orbit coupling.", "The remaining notes are on the crystal's structure and ground state.", "The crystal's structure is within 0.1 Å of space group P4/mmm.", "An order of the f orbitals strains the crystal by up to 0.5% and shifts atoms by up to 0.03 Å, which is averaged out in the structure that is given.", "The electrons with a U may settle in several states, and this is the lowest that a search found in this cell."]}, "run_times": {"this_property": ["r²SCAN single point (12 atoms, 48 k-points, spin-polarised): 22 s on 4 vCPUs (Intel Xeon).", "r²SCAN single point (12 atoms, 200 k-points, spin-polarised): 22 s on 16 vCPUs (Intel Xeon).", "r²SCAN single point with electric field gradients (12 atoms, 200 k-points, spin-polarised, 800 eV cutoff): 64 s on 16 vCPUs (Intel Xeon).", "Together these used 24 vCPU-minutes."]}}